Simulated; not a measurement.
{"formula": "YSc2SiC", "space_group": "P4/mmm", "property": "optical response and colour of a metal", "method": {"name": "r²SCAN", "program": "dft", "known_error": "In our tests on 21 metals, its reflectance near 633 nm missed the measured one by 4 percentage points in the median, but by 19 to 28 in copper, TiN and AuAl₂, and in an earlier test by 38 in VN."}, "notes": ["The spectrum is that of independent particles, without local fields or spin–orbit coupling. The free electrons' damping isn't calculated, but taken as 0.1 eV. The transitions between bands are smeared by 0.1 eV, and their lifetimes, which would smooth peaks and dips, are left out.", "A reflectance is a flat surface's at normal incidence, and the colour is that of its mirror reflection in daylight. They and ε are means over polarisations. The film is free-standing and has that mean ε, and the sunlight is AM1.5G. The sphere is far smaller than the wavelength, and a value for a range is a mean over photon energy. The dip is the lowest clear local minimum from 390 to 750 nm, and its place is only rough.", "The lowest plasmon is taken as the first energy at which ε₁ rises through zero with an ε₂ under 2, or under 5 if that zero is sharp. The strongest peak of energy loss can lie far higher."], "values": {"unscreened_plasma_energy_of_free_electrons_eV": 3.11, "polarisation_of_plasmon_and_onset": "none, as they are those of the mean ε", "lowest_plasmon_eV": 0.62, "interband_onset_eV": 0.65, "width_of_clear_window_above_plasmon_eV": 0.03, "reflectance_percent": {"450 nm": 41, "550 nm": 43, "633 nm": 45, "650 nm": 44}, "permittivity_at_633_nm": {"ε1": 7.4, "ε2": 15}, "dip_in_reflectance": {"wavelength_nm": 450, "reflectance_percent": 41}, "interband_ε2": {"0.5 eV": 0.11, "0.75 eV": 3.2, "1 eV": 13, "1.25 eV": 18, "1.5 eV": 18, "2 eV": 15, "3 eV": 15, "5 eV": 7.7}, "colour_CIELAB": {"L*": 72, "a*": 0, "b*": 2, "C*": 2}, "sunlight_absorbed_by_an_opaque_piece_percent": 55, "daylight_through_a_10_nm_film_percent": 30, "width_of_hyperbolic_range_eV": 0.0, "absorption_of_a_small_sphere_in_water_um2_per_um3": {"400 to 700 nm": 12, "700 to 1350 nm": 4.7}, "mean_interband_ε2_from_800_to_2500_nm": 11}, "structure": {"cell": {"a": 4.455, "c": 4.766}, "sites": [["Y", "1a", 0, 0, 0], ["Sc", "2e", 0, 0.5, 0.5], ["Si", "1c", 0.5, 0.5, 0], ["C", "1b", 0, 0, 0.5]], "relaxed_in": "r²SCAN", "starting_structure": "a calculated one from the Alexandria database"}, "ground_state": {"method": "r²SCAN", "program": "dft", "energy_above_hull_meV_per_atom": 102, "magnetic_order": "none"}, "notes_on_the_results": {"notes": ["With the transitions between bands, the lowest plasmon lies at 0.62 eV, where the mean ε₁ rises through zero and ε₂, with the free electrons' part, is 4.7. With such a loss a zero counts only if its width is under a fifth of its energy, and this one's width is 0.09 eV, which depends on the assumed damping. By axis, the lowest plasmons are: none under 8 eV (a zero at 0.61 eV is too damped) across c and 0.63 eV along c.", "Up to 8 eV, the mean ε₂ of the transitions between bands has local peaks of 19 at 1.2 eV, 18 at 3.2 eV and 5.8 at 6.6 eV. It first reaches 1 at 0.65 eV. It stays under 1 from the plasmon up to 0.65 eV, which is a clear window of 0.03 eV, less than the transitions are smeared by.", "At 633 nm, depending on the polarisation, it reflects 46% across c and 41% along c, a contrast of 5 points.", "Between 0.5 and 5 eV, a small sphere of it in water absorbs with its most prominent peak at 0.59 eV, where its cross-section for each volume is 12 μm² per μm³ and ε is −3.7 + 4.6i for the polarisation that absorbs most. By 5 eV that cross-section has risen further, to 64. The sphere's plasmon needs ε₁ near −3.5 and a small ε₂.", "From 3.59 eV to 4.00 eV, ε₁ is negative for one polarisation and positive for another, and that is the widest of several such stretches. But to count as hyperbolic it has to be larger in size than ε₂ in both, and no such range is 0.05 eV wide. Within that stretch it comes nearest at 3.84 eV, where ε is 1.4 + 12i across c and −1.7 + 11i along c."]}, "run_times": {"this_property": ["r²SCAN single point with independent-particle optics (5 atoms, 588 k-points, 294-point k-mesh for the optics, 66 bands, k·p interpolation between the k-points): 27 s on 4 vCPUs (Intel Xeon)."]}}